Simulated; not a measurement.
{"formula": "Sc6UO12", "space_group": "R-3", "property": "refractive index and optical absorption", "method": {"name": "r²SCAN by independent particles, moved to HSE06's gap, without excitons, local fields, phonons or spin–orbit coupling", "program": "dft", "known_error": "In our tests on 54 crystals with direct gaps over 1.2 eV, it missed the refractive index measured below the gap by 3% on average, while Abbe numbers were about a quarter too high, and absorption near the edge was often only half the measured."}, "notes": ["The onsets share the error of HSE06's gap. In our three tests on gaps that end in an empty f level, HSE06 without spin–orbit coupling lay 0 to 1.1 eV above the measured optical gap.", "Coordinates of k are in the reciprocal axes of the conventional cell.", "The remaining notes are on the crystal's structure and ground state.", "Where empty 5f levels set the gap, that in r²SCAN can be far narrower than a hybrid functional's, and we haven't tested it against measurement.", "With spin–orbit coupling a gap in r²SCAN is usually too narrow, so it needn't be nearer the real one than the gap without."], "caution": "Some of these results are doubtful; see the notes after them.", "structure": {"cell": {"a": 9.442, "c": 8.784}, "sites": [["Sc", "18f", 0.0274, 0.2446, 0.6358], ["U", "3a", 0, 0, 0], ["O", "18f", 0.0194, 0.1961, 0.8775], ["O", "18f", 0.0221, 0.2127, 0.3917]], "relaxed_in": "r²SCAN", "starting_structure": "a calculated one from the Alexandria database"}, "values": {"refractive_index_at_long_wavelengths": 2.06, "electronic_permittivity": 4.23, "refractive_index_at_589_nm": 2.1, "refractive_index_at_589_nm_by_polarisation": {"across c": 2.12, "along c": 2.06}, "birefringence_at_long_wavelengths": 0.051, "birefringence_at_589_nm": 0.055, "abbe_number": 34, "onset_of_direct_absorption_at_1_per_μm_eV": 4.23, "onset_above_band_gap_eV": 0.31, "onset_of_direct_absorption_at_10_per_μm_eV": 4.93, "direct_absorption_at_589_nm_per_μm": 0, "efficiency_of_an_ideal_solar_cell_0.5_μm_thick_by_direct_absorption_percent": 0.0}, "ground_state": {"method": "r²SCAN", "program": "dft", "energy_above_hull_meV_per_atom": 7, "magnetic_order": "none"}, "notes_on_the_results": {"notes": ["Every transition is moved up by 1.63 eV, which makes the least direct gap 3.98 eV, as in HSE06. The band gap in HSE06 is 3.92 eV, and without phonons nothing is absorbed between the two.", "The transition across r²SCAN's least direct gap, at a point near k = (0.19, 0.21, 0.1), is forbidden or nearly so: its Kane energy 2|p|²/m is under 0.01 eV. No transition at that point up to 3.0 eV higher has a mean Kane energy of 1 eV.", "Some polarisation reaches 1 per μm at 4.19 eV, but from 4.48 to 4.69 eV none does, and only at 4.72 eV do they all. By axis, it is first reached at 4.70 eV across c and 4.19 eV along c. In between, the strongest absorption falls back to 0.65 per μm, at 4.63 eV.", "Up to 11 eV, the mean ε₂, smoothed by 0.1 eV, has peaks of 1.9 at 5.7 eV and 7.4 at 10.0 eV.", "With an empty 5f shell, the real absorption can begin far under HSE06's gap. UO₃'s begins about 1 eV under it (Wei et al., Chem. Sci. 16, 6744, 2025), and uranyl salts absorb from 2.5 eV (Skrodzki et al., Sci. Rep. 8, 11629, 2018), though our HSE06 gives UO₂F₂ a gap of 5.0 eV. If p, d or f levels of uranium form a band edge, spin–orbit coupling mixes them, which can brighten a weak or forbidden transition, though not one that parity forbids, and can shrink the spread between polarisations. r²SCAN misplaces the f levels of uranium, so the transitions from or to them are unreliable.", "Spin–orbit coupling, which is left out, narrows the least direct gap by 0.29 eV, and may move the onsets by as much.", "A weaker band lies below the main absorption, and the onset at 1 per μm may be either's."]}, "run_times": {"this_property": ["HSE06 single point with band energies (19 atoms, 54 k-points, bands at 5 k-points): 2.6 min on 16 vCPUs (AMD EPYC).", "r²SCAN single point with independent-particle optics (19 atoms, 100 k-points, 170 bands, k·p interpolation between the k-points): 76 s on 4 vCPUs (Intel Xeon).", "r²SCAN single point with independent-particle optics (19 atoms, 100 k-points, 1 k-point for the optics, 69 empty bands): 23 s on 4 vCPUs (Intel Xeon).", "Together these used 48 vCPU-minutes."]}}